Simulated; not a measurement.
{"formula": "Y2InAl2", "space_group": "Cmmm", "property": "electric field gradients and quadrupole couplings", "method": {"name": "r²SCAN", "program": "dft", "known_error": "In our tests on 74 crystals, 83 quadrupole couplings of various elements lay typically 10% from the measured ones, and within 25% four times in five, though small ones can be far off."}, "notes": ["The gradients are for atoms at rest. Vzz is the tensor's principal value of largest size. A coupling is the size of eQVzz/h, for the isotope's tabulated quadrupole moment Q (Stone, IAEA, INDC(NDS)-0833, 2021).", "Spin–orbit coupling is left out, which can move the gradients at and beside In. In our tests it moved some heavy elements' by next to nothing, and Bi's in Bi₂Se₃ by over half."], "caution": "Some of these results are doubtful; see the notes after them.", "structure": {"cell": {"a": 4.522, "b": 14.492, "c": 3.522}, "sites": [["Y", "4i", 0, 0.1216, 0], ["In", "2c", 0.5, 0, 0.5], ["Al", "4j", 0, 0.2974, 0.5]], "relaxed_in": "r²SCAN", "starting_structure": "a calculated one from the Alexandria database"}, "values": {"sites": {"Y": {"Vzz_1e21_V_per_m2": -3.47, "asymmetry": 0.11}, "In": {"Vzz_1e21_V_per_m2": -11.4, "asymmetry": 0.58, "isotope": "115In", "quadrupole_coupling_size_MHz": 213, "highest_NQR_line_MHz": 34.4}, "Al": {"Vzz_1e21_V_per_m2": 1.29, "asymmetry": 0.82, "Vzz_axis": "along c", "isotope": "27Al", "quadrupole_coupling_size_MHz": 4.56, "highest_NQR_line_MHz": 1.24}}}, "ground_state": {"method": "r²SCAN", "program": "dft", "energy_above_hull_meV_per_atom": 28, "magnetic_order": "none"}, "notes_on_the_results": {"notes": ["By Löwdin's projections, Al's p orbital along the axis of Vzz holds 0.75 electrons, and the two across it 0.78 each on average. These counts move charge from anions to cations, so they compare only between sites with like neighbours, and to about 0.03 electron. In our tests an imbalance of under 0.2 electron followed the gradient poorly.", "At Y and In, a coarser mesh of k-points may change the gradient by up to a quarter, or by 0.04 × 10²¹ V/m² where it is small.", "Where the asymmetry is near 1, Vzz's sign and axis say little."]}, "run_times": {"this_property": ["r²SCAN single point with electric field gradients (5 atoms, 3,456 k-points): 9 s on 16 vCPUs (AMD EPYC).", "r²SCAN single point with electric field gradients (5 atoms, 1,728 k-points): 24 s on 4 vCPUs (AMD EPYC).", "r²SCAN single point (5 atoms, 768 k-points): 15 s on 4 vCPUs (AMD EPYC).", "Together these used 5.0 vCPU-minutes."]}}